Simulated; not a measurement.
{"formula": "Li4V3(CO3)6", "space_group": "P-1", "property": "plasma frequency and Fermi velocity", "method": {"name": "r²SCAN+U (U = 1 eV on V)", "program": "The DFT code and BoltzTraP2 26.3.1", "known_error": "In our tests on 28 metals, its plasma frequencies missed the measured ones by 13% in the median and were mostly too high, most of all in the magnets Fe and FeSn, at 1.7 and 2.6 times the measured."}, "notes": ["BoltzTraP2 interpolated the bands from 1022 irreducible k-points. The sums over the Fermi surface are at 300 K, without spin–orbit coupling. The plasma frequency is Drude's, unscreened. All electrons are taken to have one mean free path λ, which isn't calculated. Correlations that make electrons heavier are left out.", "These figures depend on the U, and this method can leave a real Mott insulator metallic.", "These are the figures of the magnetic order that is given, and can change much with that order.", "The remaining notes are on the crystal's structure and ground state.", "r²SCAN+U can choose the wrong magnetic order, or give one to a crystal that really has none."], "caution": "Some of these results are doubtful; see the notes after them.", "values": {"plasma_frequency_eV": 0.24, "rms_fermi_velocity_1e5_m_per_s": 0.39, "resistivity_times_mean_free_path_1e-16_ohm_m2": 404, "lowest_plasma_frequency_eV": 0.1, "highest_plasma_frequency_eV": 0.36, "resistivity_times_mean_free_path_along_best_axis_1e-16_ohm_m2": 204, "resistivity_times_mean_free_path_along_worst_axis_1e-16_ohm_m2": null, "spin_polarisation_of_current_percent": 100}, "structure": {"cell": {"a": 4.741, "b": 5.521, "c": 13.349, "alpha": 109.69, "beta": 92.38, "gamma": 109.68}, "sites": [["Li", "2i", 0.2806, 0.4985, 0.8852], ["Li", "2i", 0.3271, 0.7758, 0.4249], ["V", "1a", 0, 0, 0], ["V", "2i", 0.3417, 0.6983, 0.6692], ["C", "2i", 0.1394, 0.2131, 0.4511], ["C", "2i", 0.1936, 0.4248, 0.2185], ["C", "2i", 0.4629, 0.8694, 0.1064], ["O", "2i", 0.0849, 0.3325, 0.5452], ["O", "2i", 0.0717, 0.5682, 0.7759], ["O", "2i", 0.051, 0.8686, 0.6333], ["O", "2i", 0.2667, 0.7907, 0.0203], ["O", "2i", 0.2764, 0.156, 0.9056], ["O", "2i", 0.2735, 0.3387, 0.1255], ["O", "2i", 0.3973, 0.1745, 0.4446], ["O", "2i", 0.4002, -0.0386, 0.1994], ["O", "2i", 0.3862, 0.5075, 0.3043]], "relaxed_in": "r²SCAN+U (U = 1 eV on V)", "starting_structure": "a calculated one from the Materials Project"}, "ground_state": {"method": "r²SCAN+U", "program": "dft", "energy_above_hull_meV_per_atom": 36, "magnetic_order": "ferromagnetic", "kind_of_order_is_decided_in_this_method": false}, "notes_on_the_results": {"notes": ["The plasma frequency is 0.36 eV at 12° from [111], 0.18 at 20° from a and 0.10 at 18° from b, with a root mean square of 0.24.", "The resistivity times λ is 204 × 10⁻¹⁶ Ω m² at 13° from [111], 499 at 22° from a and 1900 at 19° from b, with a harmonic mean of 404. A product of over 999 isn't given as a value, since it is only rough, and the k-mesh's noise can make it far too low.", "The mean plasma frequency is 0.24 eV for the majority spin and 0.00 eV for the minority spin, which add in squares. In these sums the two spins have 0.14 and 0.00 states per eV and atom. With one relaxation time, the current's spin polarisation is 100%, in favour of the majority spin.", "A plasma frequency under 0.2 eV may be mostly the k-mesh's noise.", "The remaining notes are on the crystal's structure and ground state.", "The crystal's relaxation moved far from the starting structure.", "The magnetic order is undecided, since the lowest states are too close to rank with confidence.", "The ground state's Fermi level lies about 0.2 eV above a gap of about 0.7 eV, with 1 electron between them for every 31 atoms, and about 0.3 eV below a gap of about 1.3 eV, with 2 holes between them for every 31 atoms.", "The crystal comes out as a metal with its U, which suits insulators: a U favours moments, and an order of charges or orbitals that would open a gap can be missed."]}, "run_times": {"this_property": ["r²SCAN+U single point with band energies, 6 runs (31 atoms, 320 k-points, spin-polarised): from 1.9 min (bands at 511 k-points) to 3.3 min (bands at 320 k-points) on 16 vCPUs (Intel Xeon), summing to 15 min.", "BoltzTraP2, band interpolation and Boltzmann transport, 3 runs (31 atoms, 3 bands): from 2 s (127 irreducible k-points) to 4 s (1,022 irreducible k-points) on 4 vCPUs (AMD EPYC), summing to 9 s.", "Together these used 4.1 vCPU-hours."]}}